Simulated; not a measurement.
{"formula": "NaUI4", "space_group": "C2/m", "property": "band gap", "method": {"name": "HSE06, without phonons or spin–orbit coupling", "program": "dft", "known_error": "We have no test on such magnets, and in our tests on four magnetic dioxides of actinides HSE06 missed the measured gap by 0.3 eV on average."}, "notes": ["The least direct gap is taken within one spin.", "Spin–orbit coupling, which is left out, splits a partly filled f shell, and may change this gap markedly.", "Coordinates of k are in the reciprocal axes of the conventional cell.", "The remaining notes are on the crystal's structure and ground state.", "A partly filled 5f shell has several states in r²SCAN, and a calculation can end in one that is up to 0.1 eV per atom above the lowest, with another gap and another ranking of the magnetic orders.", "The ground state's moments on uranium are the spins alone, without the orbital moments that spin–orbit coupling brings. The real moments on uranium, and their order, may be quite different, or they may vanish.", "r²SCAN puts the filled 5f levels of uranium too high and the empty ones too low, so the real gap may be much wider than r²SCAN's, as it was by 1.5 to 2 eV in our tests of three dioxides.", "r²SCAN+rVV10 can choose the wrong magnetic order, or give one to a crystal that really has none."], "caution": "Some of these results are doubtful; see the notes after them.", "values": {"band_gap_eV": 1.84, "gap_type": "indirect", "valence_top_at": "zone-boundary point k = (1, 0, −0.5)", "conduction_bottom_at": "zone-boundary point k = (1, 0, 0)", "least_direct_gap_eV": 1.88, "least_direct_gap_at": "zone-boundary point k = (1, 0, 0)", "band_gap_with_spin_orbit_eV": null}, "structure": {"cell": {"a": 14.259, "b": 4.539, "c": 7.797, "beta": 100.22}, "sites": [["Na", "2a", 0, 0, 0], ["U", "2d", 0, 0.5, 0.5], ["I", "4i", 0.1302, 0, 0.3815], ["I", "4i", 0.3749, 0, 0.1331]], "relaxed_in": "r²SCAN+rVV10", "starting_structure": "a calculated one from the Alexandria database"}, "ground_state": {"method": "r²SCAN+rVV10", "program": "dft", "energy_above_hull_meV_per_atom": 49, "band_gap_eV": 0.75, "band_gap_with_spin_orbit_eV": 0.55, "magnetic_order": "ferromagnetic", "kind_of_order_is_decided_in_this_method": false}, "notes_on_the_results": {"notes": ["Both edges belong to the majority spin.", "HSE06's state is the lower of two that were found with the d or f orbitals filled differently, by 8 meV per atom.", "HSE06 with spin–orbit coupling isn't set up here for magnets. The change that the coupling makes in r²SCAN+rVV10 would leave a gap of 1.64 eV, but what it does to this partly filled shell there needn't hold in HSE06.", "The remaining notes are on the crystal's structure and ground state.", "The magnetic order is undecided, since the states that were compared may fill their orbitals differently.", "The gap depends on the magnetic order: on the k-points of the final runs in r²SCAN+rVV10, an order with opposed spins at +5.6 meV per U has a gap about 0.4 eV wider than the given order's."]}, "run_times": {"this_property": ["HSE06 single point with band energies, 2 runs (6 atoms, 36 k-points, bands at 4 k-points, spin-polarised): 3.0 to 5.0 min each on 16 vCPUs.", "PBEsol+U single point, 3 runs (6 atoms, 12 k-points, spin-polarised): 4 to 20 s each on 4 vCPUs (AMD EPYC), summing to 36 s.", "PBEsol+U search for the lowest filling of the orbitals (6 atoms, 12 k-points, spin-polarised, light settings): 33 s on 4 vCPUs (AMD EPYC).", "Together these used 2.2 vCPU-hours."]}}